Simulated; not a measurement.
{"formula": "CoPd5Se", "space_group": "P4/mmm", "property": "plasma frequency and Fermi velocity", "method": {"name": "r²SCAN", "program": "The DFT code and BoltzTraP2 26.3.1", "known_error": "In our tests on 28 metals, its plasma frequencies missed the measured ones by 13% in the median and were mostly too high, most of all in the magnets Fe and FeSn, at 1.7 and 2.6 times the measured."}, "notes": ["BoltzTraP2 interpolated the bands from 1500 irreducible k-points. The sums over the Fermi surface are at 300 K, without spin–orbit coupling. The plasma frequency is Drude's, unscreened. All electrons are taken to have one mean free path λ, which isn't calculated. Correlations that make electrons heavier are left out.", "These are the figures of the magnetic order that is given, and can change much with that order.", "The remaining notes are on the crystal's structure and ground state.", "r²SCAN can give a metal moments that are too large, or that the real one lacks, and can choose the wrong order."], "structure": {"cell": {"a": 3.947, "c": 7.022}, "sites": [["Co", "1a", 0, 0, 0], ["Pd", "1c", 0.5, 0.5, 0], ["Pd", "4i", 0, 0.5, 0.2687], ["Se", "1d", 0.5, 0.5, 0.5]], "relaxed_in": "r²SCAN", "starting_structure": "a calculated one from the Open Quantum Materials Database"}, "values": {"plasma_frequency_eV": 2.92, "rms_fermi_velocity_1e5_m_per_s": 3.58, "resistivity_times_mean_free_path_1e-16_ohm_m2": 23.6, "lowest_plasma_frequency_eV": 2.81, "highest_plasma_frequency_eV": 3.13, "resistivity_times_mean_free_path_along_best_axis_1e-16_ohm_m2": 22.7, "resistivity_times_mean_free_path_along_worst_axis_1e-16_ohm_m2": 25.7}, "ground_state": {"method": "r²SCAN", "program": "dft", "energy_above_hull_meV_per_atom": 15, "magnetic_order": "antiferromagnetic"}, "notes_on_the_results": {"notes": ["The plasma frequency is 2.81 eV in the ab plane and 3.13 along c, with a root mean square of 2.92. On their own k-mesh, these sums have 0.40 states per eV and atom at the Fermi level.", "The resistivity times λ is 22.7 × 10⁻¹⁶ Ω m² in the ab plane and 25.7 along c, with a harmonic mean of 23.6."]}, "run_times": {"this_property": ["r²SCAN single point with band energies, 14 runs (14 atoms, 392 k-points, spin-polarised): from 14 s (bands at 45 k-points) to 2.0 min (bands at 320 k-points) on 16 vCPUs, summing to 13 min.", "BoltzTraP2, band interpolation and Boltzmann transport, 5 runs (14 atoms, 22 bands): from 5 s (45 irreducible k-points) to 30 s (1,500 irreducible k-points) on 4 vCPUs (AMD EPYC), summing to 62 s.", "Together these used 3.4 vCPU-hours."]}}